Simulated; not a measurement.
{"formula": "Li2Si2O5", "space_group": "Ccc2", "property": "Pockels effect", "method": {"name": "r²SCAN perturbation theory for χ⁽²⁾, the Raman tensors, the Born charges and the vibrations at Γ, in a clamped cell at 0 K and at low optical frequency", "program": "The DFT code, with our own scripts for combining those by Veithen, Gonze and Ghosez's formula", "known_error": "In our tests on ten bulk crystals with gaps over 1.5 eV in r²SCAN, a main entry was typically 16% from the measured one and 0.6 to 1.3 times it, but three or four times off against films of AlN and GaN, and other entries were rougher."}, "notes": ["r is in Voigt's notation, with x, y and z along a, b and c. Symmetry gives the entries that aren't listed, and all change sign in the inverted crystal.", "Each largest value is over all polarisations of the light and directions of the field. The field's sense, which isn't given, is the one that makes r positive, and its parts' signs follow that.", "A field E changes the refractive index n by −n³rE/2.", "The remaining notes are on the crystal's structure and ground state.", "The gap in r²SCAN is typically 20 to 30% too narrow, by our tests."], "structure": {"cell": {"a": 5.805, "b": 14.633, "c": 4.779}, "sites": [["Li", "8d", 0.1518, 0.0572, 0], ["Si", "8d", 0.1557, 0.3521, 0.5021], ["O", "4c", 0.25, 0.25, 0.5604], ["O", "8d", 0.0942, 0.3626, 0.1664], ["O", "8d", 0.169, 0.0713, 0.5972]], "relaxed_in": "r²SCAN", "starting_structure": "a measured one from the Crystallography Open Database"}, "values": {"largest_r_pm_per_V": 0.83, "largest_n3r_pm_per_V": 3.15, "largest_n3r_over_the_permittivity_along_the_field_pm_per_V": 0.59, "of_the_largest_r": {"light_polarised": "along c", "field": "along c", "electrons_part_pm_per_V": 0.14, "ions_part_pm_per_V": 0.69, "clamped_permittivity_along_the_field": 5.32, "vibrations_that_give_most": [{"frequency_cm-1": 539, "part_pm_per_V": 0.43, "kinetic_energy": "45% on O, 37% on Li and 18% on Si"}, {"frequency_cm-1": 934, "part_pm_per_V": 0.21, "kinetic_energy": "78% on O and 22% on Si"}, {"frequency_cm-1": 394, "part_pm_per_V": -0.2, "kinetic_energy": "54% on O and 42% on Li"}]}, "r_pm_per_V": {"r33": -0.83, "r13": 0.33, "r51": 0.3, "r42": 0.08, "r23": 0.07}, "electrons_parts_pm_per_V": {"r33": -0.14, "r13": 0.01, "r51": 0.01, "r42": -0.07, "r23": -0.07}, "ions_parts_pm_per_V": {"r33": -0.69, "r13": 0.32, "r51": 0.29, "r42": 0.15, "r23": 0.14}, "refractive_indices_for_light_polarised": {"along a": 1.548, "along b": 1.551, "along c": 1.56}}, "measured": ["Measured: refractive index 1.547 (low-temperature form, at 589 nm, least principal value).", "Measured: refractive index 1.549 (low-temperature form, at 589 nm, least principal value).", "Measured: refractive index 1.55 (orthorhombic, at 589 nm, middle principal value).", "Measured: refractive index 1.558 (low-temperature form, at 589 nm, greatest principal value)."], "ground_state": {"method": "r²SCAN", "program": "dft", "energy_above_hull_meV_per_atom": 0, "magnetic_order": "none"}, "notes_on_the_results": {"notes": ["The electrons' response keeps r²SCAN's own gap, which is about 5.9 eV on its k-mesh, though a mesh can miss the band edges. The cell is clamped, as above its acoustic resonances, so the part that a piezoelectric strain adds is left out.", "The product n³r is largest for about the same light and field as r.", "The ratio of n³r to the clamped permittivity along the field is largest for about the same light and field as r."]}, "run_times": {"this_property": ["r²SCAN DFPT Raman tensors and χ⁽²⁾ with their ground state (18 atoms, 36 k-points, 80-point k-mesh for the density and further k-points of its own for the field's response): 33 s on 16 vCPUs (AMD EPYC).", "r²SCAN DFPT Γ-point phonons, permittivity and Born charges with their ground state (18 atoms, 48 k-points, further k-points of its own for the field's response): 1.8 min on 4 vCPUs (Intel Xeon Platinum 8259CL).", "Together these used 16 vCPU-minutes."]}}